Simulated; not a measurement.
{"formula": "NH4Li(H2PO4)2", "space_group": "P2_1/c", "property": "band gap under pressure", "method": {"name": "r²SCAN+rVV10, from cells of slightly less and more volume with the shape and atoms relaxed, at 0 K", "program": "dft", "known_error": "In our tests of r²SCAN on nine mostly stiff crystals without moments, the gap's dE/d ln V was on average 1.0 eV from the measured one and its dE/dP 7 meV per GPa, though a soft crystal's error per GPa can be many times that."}, "notes": ["Its molecules, chains or layers are only weakly bound to one another, so the modulus, and any slope per GPa, is rough.", "The remaining notes are on the crystal's structure and ground state.", "The gap in r²SCAN+rVV10 is typically 20 to 30% too narrow, by our tests."], "structure": {"cell": {"a": 7.692, "b": 12.565, "c": 7.468, "beta": 102.61}, "sites": [["Li", "4e", 0.166, 0.1012, 0.193], ["P", "4e", 0.1848, 0.1623, 0.5878], ["P", "4e", 0.2457, 0.5801, 0.4623], ["O", "4e", 0.0121, 0.108, 0.6221], ["O", "4e", 0.075, 0.5558, 0.3249], ["O", "4e", 0.1355, 0.2239, 0.0266], ["O", "4e", 0.2068, 0.6825, 0.5743], ["O", "4e", 0.2689, 0.1016, 0.4539], ["O", "4e", 0.3177, 0.0068, 0.0977], ["O", "4e", 0.3252, 0.1613, 0.7772], ["O", "4e", 0.394, 0.6183, 0.362], ["N", "4e", 0.3624, 0.6229, 0.9604], ["H", "4e", 0.0393, 0.0405, 0.6989], ["H", "4e", 0.0765, 0.7006, 0.5466], ["H", "4e", 0.2689, 0.1822, 0.8795], ["H", "4e", 0.3184, 0.6738, 0.0475], ["H", "4e", 0.3114, 0.5479, 0.9705], ["H", "4e", 0.3179, 0.6495, 0.8286], ["H", "4e", 0.4957, 0.0724, 0.1145], ["H", "4e", 0.4995, 0.1194, 0.5068]], "relaxed_in": "r²SCAN+rVV10", "starting_structure": "a calculated one from the Materials Project"}, "values": {"gap_slope_with_pressure_meV_per_GPa": 112, "gap_slope_with_log_volume_eV": -4.0, "least_direct_gap_slope_with_log_volume_eV": -4.24, "hydrostatic_bulk_modulus_GPa": 35.6}, "ground_state": {"method": "r²SCAN+rVV10", "program": "dft", "energy_above_hull_meV_per_atom": 0, "band_gap_eV": 6.22, "magnetic_order": "none"}, "notes_on_the_results": {"notes": ["With 2% less and more volume (steps of 0.02 in ln V), and the shape and atoms relaxed, the pressure changes by +0.75 and −0.67 GPa, which is a bulk modulus of 35.6 GPa. Each 1% of volume changes a by 0.24%, b by 0.39% and c by 0.32%, and the angles too.", "The r²SCAN+rVV10 gap changes by +81 meV when squeezed and by −79 meV when stretched, so dE/d ln V is −4.00 eV and dE/dP is 112.3 meV per GPa.", "The least direct gap changes by +86 meV when squeezed and by −84 meV when stretched, so its dE/d ln V is −4.24 eV and its dE/dP is 119.1 meV per GPa."]}, "run_times": {"this_property": ["r²SCAN+rVV10 relaxation in a fixed cell, 7 runs (80 atoms, 60 k-points): from 47 s (1 step) to 3.0 min (8 steps) on 16 vCPUs (Intel Xeon), summing to 12 min.", "r²SCAN+rVV10 single point with band energies, 3 runs (80 atoms, 12 k-points, bands at 40 k-points): 30 to 59 s each on 16 vCPUs (Intel Xeon), summing to 2.1 min.", "Together these used 3.7 vCPU-hours."]}}